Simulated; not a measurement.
{"formula": "La3YFe4O12", "space_group": "Pm", "property": "magnetic ground state among collinear orders", "method": {"name": "r²SCAN+U (U = 2.5 eV on Fe)", "program": "dft", "known_error": "On oxides and halides with a U in our tests, it told rightly whether a magnet has a net moment or is an antiferromagnet in 158 of 184, missed measured ordered moments by 0.3 μB on average, and gave an order to 10 of 11 that really have none. Its competing phases and elements may have used one too. Put on one zero, their energies agreed within 0.13 meV per atom in nine of ten, but about one magnetic run in fifty ended in another state."}, "notes": ["The moments are spins alone, and a site's is that within a sphere whose radius is about 0.4 of its atom's shortest bond.", "A label such as Fe1 counts that element's sites, in the structure's order.", "In our tests on oxides, the gap in r²SCAN with a U missed measured ones by 0.5 eV on average, and was about as often too wide as too narrow."], "caution": "Some of these results are doubtful; see the notes after them.", "values": {"magnetic_order": "antiferromagnetic", "kind_of_order_is_decided_in_this_method": true, "net_moment_μB_per_formula_unit": 0.0, "site_moments_μB": {"Fe1": [3.93, -3.93], "Fe2": [3.91, -3.91]}, "list_of_orders": [{"order": "the ground state's order (spins opposed in all of the Fe1–Fe1 pairs at 3.85 Å, all of the Fe2–Fe2 pairs at 3.87 Å, all of the Fe1–Fe2 pairs at 3.90 Å, all at 3.95 Å and all of the Fe2–Fe2 pairs at 3.97 Å)", "energy_meV_per_magnetic_atom": -221}, {"order": "spins opposed in all of the Fe1–Fe1 pairs at 3.85 Å, all of the Fe2–Fe2 pairs at 3.87 Å, all of the Fe1–Fe2 pairs at 3.90 Å, all at 3.95 Å and none of the Fe2–Fe2 pairs at 3.97 Å", "energy_meV_per_magnetic_atom": -191}, {"order": "spins opposed in none of the Fe1–Fe1 pairs at 3.85 Å, none of the Fe2–Fe2 pairs at 3.87 Å, all of the Fe1–Fe2 pairs at 3.90 Å, all at 3.95 Å and all of the Fe2–Fe2 pairs at 3.97 Å", "energy_meV_per_magnetic_atom": -188}, {"order": "parallel spins", "energy_meV_per_magnetic_atom": 0}]}, "structure": {"cell": {"a": 5.491, "b": 7.82, "c": 5.6, "beta": 90.28}, "sites": [["La", "1a", 0, 0, 0], ["La", "1a", 0.482, 0, 0.4927], ["La", "1b", 0.5008, 0.5, 0.5758], ["Y", "1b", 0.9776, 0.5, 0.0934], ["Fe", "2c", 0.4905, 0.2543, 0.0345], ["Fe", "2c", 0.9941, 0.2531, 0.539], ["O", "1a", 0.5683, 0, 0.0482], ["O", "1a", 0.9138, 0, 0.5571], ["O", "1b", 0.0713, 0.5, 0.497], ["O", "1b", 0.3842, 0.5, 0.0163], ["O", "2c", 0.2043, 0.2092, 0.2464], ["O", "2c", 0.2879, 0.21, 0.741], ["O", "2c", 0.7092, 0.2965, 0.3187], ["O", "2c", 0.7917, 0.305, 0.8344]], "relaxed_in": "r²SCAN+U (U = 2.5 eV on Fe)", "starting_structure": "a guess, made by putting other elements into another crystal's structure, and relaxing or resizing it with learned potentials"}, "ground_state": {"method": "r²SCAN+U", "program": "dft", "energy_above_hull_meV_per_atom": 12}, "notes_on_the_results": {"notes": ["By their coarse meshes of k-points, the list's energies can be several meV off.", "Spins are opposed in all of the Fe1–Fe1 pairs at 3.84 Å and in all of the Fe2–Fe2 pairs at 3.86 Å. The spins form alternating (011) layers, 2.3 Å apart. The pairs that O bridges at over 140° are Fe–O–Fe at 3.84 to 3.98 Å (146 to 156°), all opposed.", "This is the lowest state found from 35 collinear starts. The list's distances and energies, per Fe, are from rougher runs with fewer k-points, on the structure relaxed from parallel spins. With the two compared states relaxed and with the full k-points, this state lies 227 meV per Fe below parallel spins. The list leaves out further states, from −156 up."]}}